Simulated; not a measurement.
{"formula": "NaAc3Mn2O9", "space_group": "P-3m1", "property": "magnetic ground state among collinear orders", "method": {"name": "r²SCAN+U (U = 1.7 eV on Mn)", "program": "dft", "known_error": "On oxides and halides with a U in our tests, it told rightly whether a magnet has a net moment or is an antiferromagnet in 158 of 184, missed measured ordered moments by 0.3 μB on average, and gave an order to 10 of 11 that really have none."}, "notes": ["The moments are spins alone, and a site's is that within a sphere whose radius is about 0.4 of its atom's shortest bond.", "The values with spin–orbit coupling rest on a further run, with no atom moved and the spins started along c. All the others leave it out.", "In our tests on oxides, the gap in r²SCAN with a U missed measured ones by 0.5 eV on average, and was about as often too wide as too narrow."], "caution": "Some of these results are doubtful; see the notes after them.", "values": {"magnetic_order": "antiferromagnetic", "kind_of_order_is_decided_in_this_method": true, "net_moment_μB_per_formula_unit": 0.0, "site_moments_μB": {"Mn": [2.5, -2.5]}, "with_spin_orbit": {"sizes_of_spin_moments_μB": {"Mn": 2.5}}, "without_it_on_the_same_k_points": {"sizes_of_spin_moments_μB": {"Mn": 2.5}}, "list_of_orders": [{"order": "the ground state's order (spins opposed in all of the Mn–Mn pairs at 3.95 Å, none at 5.59 Å and all at 5.62 Å)", "energy_meV_per_magnetic_atom": -19.2}, {"order": "spins opposed in 2/3 of the Mn–Mn pairs at 3.95 Å, 2/3 at 5.59 Å and 2/3 at 5.62 Å", "energy_meV_per_magnetic_atom": -15.8}, {"order": "spins opposed in all of the Mn–Mn pairs at 3.95 Å, none at 5.59 Å and none at 5.62 Å", "energy_meV_per_magnetic_atom": -15.8}, {"order": "spins opposed in 2/3 of the Mn–Mn pairs at 3.95 Å, 2/3 at 5.59 Å and 1/3 at 5.62 Å", "energy_meV_per_magnetic_atom": -14.9}, {"order": "parallel spins", "energy_meV_per_magnetic_atom": 0}]}, "structure": {"cell": {"a": 5.587, "c": 6.879}, "sites": [["Na", "1a", 0, 0, 0], ["Mn", "2d", "1/3", "2/3", 0.3348], ["Ac", "1b", 0, 0, 0.5], ["Ac", "2d", "1/3", "2/3", 0.8377], ["O", "3f", 0.5, 0, 0.5], ["O", "6i", 0.1782, 0.8218, 0.1838]], "relaxed_in": "r²SCAN+U (U = 1.7 eV on Mn)", "starting_structure": "a calculated one from the Alexandria database"}, "ground_state": {"method": "r²SCAN+U", "program": "dft", "energy_above_hull_meV_per_atom": 0}, "notes_on_the_results": {"notes": ["By their coarse meshes of k-points, the list's energies can be several meV off.", "Spins are opposed in all of the Mn–Mn pairs at 3.95 Å and in none at 5.59 Å. The spins form alternating (001) layers, 2.3 to 4.6 Å apart. The pairs that O bridges at over 140° are Mn–O–Mn at 3.95 Å (180°), all opposed.", "This is the lowest state found from nine collinear starts. The list's distances and energies, per Mn, are from rougher runs with fewer k-points, on the structure relaxed from parallel spins. With the two compared states relaxed and with the full k-points, this state lies 19.5 meV per Mn below parallel spins. The list leaves out further states, from −10.6 up."]}}